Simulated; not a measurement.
{"formula": "Sc11Pd4Al9", "space_group": "Cmmm", "property": "Bader charges", "method": {"name": "r²SCAN, with Bader's analysis of the density", "program": "our DFT code", "known_error": "In our tests on over 100 crystals, our DFT code's and VASP's mean charges of an element differed by 0.01 e in the median, and by about 0.3 e at most, in perchlorates, where our DFT code's match a calculation with all the electrons."}, "notes": ["Sites are numbered by element in the order of the structure's list, and are given only where an element's atoms differ by 0.05 e or more.", "A Bader charge is not an oxidation state: in a salt it's usually smaller, and in an alloy it also counts how the atoms share the space.", "Our own script averages the atoms' charges, and gives any maximum of the density on a bond between two like atoms of a non-metal or metalloid to those atoms.", "Electrons between the atoms, as in an electride, count as an atom's unless the density has a maximum there."], "values": {"mean_charges_e": {"Sc": 1.43, "Pd": -1.99, "Al": -0.86}, "charges_of_unlike_sites_e": {"Sc1": 1.31, "Sc2": 1.55, "Sc3": 1.32, "Sc4": 1.54, "Sc5": 1.39, "Al1": -0.22, "Al2": -0.98, "Al3": -0.9}, "mean_basin_volumes_Å3": {"Sc": 12.0, "Pd": 25.5, "Al": 24.4}}, "structure": {"cell": {"a": 13.517, "b": 20.364, "c": 3.297}, "sites": [["Sc", "2a", 0, 0, 0], ["Sc", "4g", 0.302, 0, 0], ["Sc", "4i", 0, 0.1599, 0], ["Sc", "4i", 0, 0.3694, 0], ["Sc", "8p", 0.2356, 0.1748, 0], ["Pd", "8q", 0.1551, 0.398, 0.5], ["Al", "2c", 0.5, 0, 0.5], ["Al", "8q", 0.1028, 0.2638, 0.5], ["Al", "8q", 0.1436, 0.0708, 0.5]], "relaxed_in": "r²SCAN", "starting_structure": "a calculated one from the Alexandria database"}, "ground_state": {"method": "r²SCAN", "program": "our DFT code", "energy_above_hull_meV_per_atom": 0, "magnetic_order": "none"}, "run_times": {"this_property": ["Our DFT code, r²SCAN single point with Bader charges (24 atoms, 192 k-points): 29 s on 16 vCPUs (AMD EPYC)."]}}